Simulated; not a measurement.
{"formula": "SrU2S5", "space_group": "P2_1/c", "property": "magnetic ground state among collinear orders", "method": {"name": "r²SCAN", "program": "dft", "known_error": "On compounds of Ce, Yb and the actinides in our tests, it told rightly whether a magnet has a net moment or is an antiferromagnet in 29 of 41, and gave moments to 30 of 43 that have no magnetic order."}, "notes": ["The moments are spins alone, and a site's is that within a sphere whose radius is about 0.4 of its atom's shortest bond.", "A label such as U1 counts that element's sites, in the structure's order.", "The values with spin–orbit coupling rest on a further run, with no atom moved and the spins started along c. All the others leave it out.", "A partly filled 5f shell has several states in r²SCAN, and a calculation can end in one that is up to 0.1 eV per atom above the lowest, with another gap and another ranking of the magnetic orders.", "The moments on uranium are the spins alone, without the orbital moment, which opposes the spin and is usually as large or larger. The real moments on uranium, and their order, may be quite different, or they may vanish.", "r²SCAN puts the filled 5f levels of uranium too high and the empty ones too low, so the real gap may be much wider than r²SCAN's.", "The ground state's band edges weren't searched for again with spin–orbit coupling, so its gap with that may be too wide. The ground state's two gaps alone don't show whether spin–orbit coupling has inverted the bands."], "caution": "Some of these results are doubtful; see the notes after them.", "values": {"magnetic_order": "ferromagnetic", "kind_of_order_is_decided_in_this_method": true, "net_moment_μB_per_formula_unit": 4.0, "magnetisation_T": 0.25, "site_moments_μB": {"U1": 1.83, "U2": 2.0, "S1": -0.06, "S2": -0.05, "S3": -0.06, "S4": -0.06, "S5": -0.07}, "with_spin_orbit": {"sizes_of_spin_moments_μB": {"U": {"from": 1.69, "to": 1.89}}, "net_spin_moment_μB_per_formula_unit": 3.78}, "without_it_on_the_same_k_points": {"sizes_of_spin_moments_μB": {"U": {"from": 1.83, "to": 2.0}}, "net_spin_moment_μB_per_formula_unit": 4.0}, "list_of_orders": [{"order": "parallel spins", "energy_meV_per_magnetic_atom": 0}, {"order": "spins opposed in none of the U2–U2 pairs at 4.12 Å, none at 4.22 Å, all of the U1–U1 pairs at 4.28 Å and none of the U1–U2 pairs at 5.32 Å", "energy_meV_per_magnetic_atom": 5.9}, {"order": "spins opposed in half of the U2–U2 pairs at 4.12 Å, all at 4.22 Å, none of the U1–U1 pairs at 4.28 Å and all of the U1–U2 pairs at 5.32 Å", "energy_meV_per_magnetic_atom": 10.5}]}, "structure": {"cell": {"a": 8.287, "b": 7.511, "c": 11.816, "beta": 90.37}, "sites": [["Sr", "4e", 0.007, 0.0435, 0.3282], ["U", "4e", 0.2505, 0.5676, 0.4925], ["U", "4e", 0.4979, 0.5179, 0.1783], ["S", "4e", 0.0375, 0.1746, 0.0808], ["S", "4e", 0.2667, 0.692, 0.7154], ["S", "4e", 0.2749, 0.1641, 0.8117], ["S", "4e", 0.2836, 0.5448, 0.9984], ["S", "4e", 0.4594, 0.1584, 0.1004]], "relaxed_in": "r²SCAN", "starting_structure": "a calculated one from the Materials Project"}, "ground_state": {"method": "r²SCAN", "program": "dft", "energy_above_hull_meV_per_atom": 0}, "notes_on_the_results": {"notes": ["By their coarse meshes of k-points, the list's energies can be several meV off.", "The pairs that S bridges at over 140° are U–S–U at 5.32 Å (143°).", "This is the lowest state found from 20 collinear starts. The list's distances and energies, per U, are from rougher runs with fewer k-points, on the structure relaxed from parallel spins. With the full k-points, and relaxed only where that promised a gain, the best other state lies 5.9 meV per U higher. The list leaves out further states, from +10.8 up."]}}